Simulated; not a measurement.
{"formula": "CaMn5P3", "space_group": "Cmcm", "property": "plasma frequency and Fermi velocity", "method": {"name": "r²SCAN", "program": "The DFT code and BoltzTraP2 26.3.1", "known_error": "In our tests on 28 metals, its plasma frequencies missed the measured ones by 13% in the median and were mostly too high, most of all in the magnets Fe and FeSn, at 1.7 and 2.6 times the measured."}, "notes": ["BoltzTraP2 interpolated the bands from 372 irreducible k-points. The sums over the Fermi surface are at 300 K, without spin–orbit coupling. The plasma frequency is Drude's, unscreened. All electrons are taken to have one mean free path λ, which isn't calculated. Correlations that make electrons heavier are left out.", "These are the figures of the magnetic order that is given, and can change much with that order.", "The remaining notes are on the crystal's structure and ground state.", "A non-collinear magnetic order, of which none was calculated, may be lower.", "r²SCAN can give a metal moments that are too large, or that the real one lacks, and can choose the wrong order.", "r²SCAN's large moments on Mn made several metals' volumes over 5% too large in our tests."], "caution": "The crystal's structure or ground state is in some doubt; see the notes after the results.", "structure": {"cell": {"a": 3.751, "b": 12.588, "c": 11.638}, "sites": [["Ca", "4c", 0, 0.1707, 0.25], ["Mn", "4a", 0, 0, 0], ["Mn", "8f", 0, 0.1953, 0.5587], ["Mn", "8f", 0, 0.4456, 0.1435], ["P", "4c", 0, 0.8719, 0.25], ["P", "8f", 0, 0.3803, 0.5547]], "relaxed_in": "r²SCAN", "starting_structure": "a calculated one from the Alexandria database"}, "values": {"plasma_frequency_eV": 1.87, "rms_fermi_velocity_1e5_m_per_s": 2.12, "resistivity_times_mean_free_path_1e-16_ohm_m2": 32.3, "lowest_plasma_frequency_eV": 1.51, "highest_plasma_frequency_eV": 2.44, "resistivity_times_mean_free_path_along_best_axis_1e-16_ohm_m2": 20.1, "resistivity_times_mean_free_path_along_worst_axis_1e-16_ohm_m2": 46.3, "spin_polarisation_of_current_percent": 17}, "ground_state": {"method": "r²SCAN", "program": "dft", "energy_above_hull_meV_per_atom": 89, "magnetic_order": "ferrimagnetic", "kind_of_order_is_decided_in_this_method": false}, "notes_on_the_results": {"notes": ["The plasma frequency is 2.44 eV along a, 1.53 along c and 1.51 along b, with a root mean square of 1.87.", "The resistivity times λ is 20.1 × 10⁻¹⁶ Ω m² along a, 46.3 along b and 46.3 along c, with a harmonic mean of 32.3.", "The mean plasma frequency is 1.44 eV for the majority spin and 1.20 eV for the minority spin, which add in squares. In these sums the two spins have 0.30 and 0.16 states per eV and atom, with root-mean-square velocities of 2.01 and 2.31 × 10⁵ m/s. With one relaxation time, the current's spin polarisation is 17%, in favour of the majority spin.", "The remaining notes are on the crystal's structure and ground state.", "The magnetic order is undecided, since the lowest states are too close to rank with confidence.", "In its magnetic order, a distortion shifts atoms by up to 0.06 Å, which is averaged out in the structure that is given."]}, "run_times": {"this_property": ["r²SCAN single point with band energies, 5 runs (18 atoms, 324 k-points, spin-polarised): from 75 s (bands at 372 k-points) to 3.6 min (bands at 320 k-points) on 16 vCPUs, summing to 11 min.", "BoltzTraP2, band interpolation and Boltzmann transport, 3 runs (18 atoms, 16 bands): from 4 s (66 irreducible k-points) to 5 s (372 irreducible k-points) on 4 vCPUs (Intel Xeon), summing to 13 s.", "Together these used 2.8 vCPU-hours."]}}